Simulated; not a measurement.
{"formula": "Sc4Fe2Ga5", "space_group": "P2/m", "property": "altermagnetism and spin splitting", "method": {"name": "r²SCAN", "program": "dft", "known_error": "Its classing of a given order agreed with a second analysis for all 137 antiferromagnets in our tests, so it is as sure as the calculated order and structure."}, "notes": ["The remaining notes are on the crystal's structure and ground state.", "r²SCAN puts the magnetic metals Cr, Fe and Co too low in energy beside many of their compounds, so one that has been made can seem unstable, most of all where that element is among its competing phases.", "r²SCAN can give a metal moments that are too large, or that the real one lacks, and can choose the wrong order."], "values": {"is_altermagnet": false, "largest_spin_moment_within_a_sphere_μB": 2.24}, "structure": {"cell": {"a": 6.831, "b": 3.232, "c": 8.787, "beta": 95.11}, "sites": [["Sc", "2m", 0.244, 0, 0.5558], ["Sc", "2m", 0.3381, 0, 0.1326], ["Fe", "2n", 0.4423, 0.5, 0.3738], ["Ga", "1b", 0, 0.5, 0], ["Ga", "2n", 0.0663, 0.5, 0.3009], ["Ga", "2n", 0.3099, 0.5, 0.8379]], "relaxed_in": "r²SCAN", "starting_structure": "a guess, made by putting other elements into a structure that a learned potential had relaxed, and scaling its cell"}, "ground_state": {"method": "r²SCAN", "program": "dft", "energy_above_hull_meV_per_atom": 162, "magnetic_order": "antiferromagnetic"}, "notes_on_the_results": {"notes": ["In the calculated order, spins are parallel out to 6.46 Å, and opposed in all of the Fe–Fe pairs at 6.62 Å and in none at 6.69 Å. The real crystal's pattern can be another.", "It isn't an altermagnet, since a translation takes one spin's atoms to the other's, which makes the two spins' bands the same at every k-point. None of the orders that were searched is one."]}}